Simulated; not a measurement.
{"formula": "Na4PbCe3S8", "space_group": "R-3m", "property": "plasma frequency and Fermi velocity", "method": {"name": "r²SCAN", "program": "The DFT code and BoltzTraP2 26.3.1", "known_error": "In our tests on 28 metals, its plasma frequencies missed the measured ones by 13% in the median and were mostly too high, most of all in the magnets Fe and FeSn, at 1.7 and 2.6 times the measured."}, "notes": ["BoltzTraP2 interpolated the bands from 2916 irreducible k-points. The sums over the Fermi surface are at 300 K, without spin–orbit coupling, averaged over magnetic domains. The plasma frequency is Drude's, unscreened. All electrons are taken to have one mean free path λ, which isn't calculated. Correlations that make electrons heavier are left out.", "These are the figures of the magnetic order that is given, and can change much with that order.", "Where Ce's 4f states lie at the Fermi level, their correlation can make the real velocity and plasma frequency far lower.", "The remaining notes are on the crystal's structure and ground state.", "r²SCAN leaves the 4f electron of trivalent Ce at the Fermi level, which can make an insulator a metal. A partly filled 4f shell has several states in r²SCAN, and a calculation can end in one that is up to 0.1 eV per atom above the lowest.", "r²SCAN can give a metal moments that are too large, or that the real one lacks, and can choose the wrong order."], "caution": "Some of these results are doubtful; see the notes after them.", "structure": {"cell": {"a": 8.302, "c": 19.775}, "sites": [["Na", "3a", 0, 0, 0], ["Na", "9e", 0.5, 0, 0], ["Pb", "3b", 0, 0, 0.5], ["Ce", "9d", 0.5, 0, 0.5], ["S", "6c", 0, 0, 0.2447], ["S", "18h", 0.1596, 0.8404, 0.0887]], "relaxed_in": "r²SCAN", "starting_structure": "a calculated one from the Alexandria database"}, "values": {"plasma_frequency_eV": 0.13, "rms_fermi_velocity_1e5_m_per_s": 0.1, "resistivity_times_mean_free_path_1e-16_ohm_m2": 394, "lowest_plasma_frequency_eV": 0.02, "highest_plasma_frequency_eV": 0.16, "resistivity_times_mean_free_path_along_best_axis_1e-16_ohm_m2": 270, "resistivity_times_mean_free_path_along_worst_axis_1e-16_ohm_m2": null, "spin_polarisation_of_current_percent": 99}, "ground_state": {"method": "r²SCAN", "program": "dft", "energy_above_hull_meV_per_atom": 2, "magnetic_order": "ferrimagnetic", "kind_of_order_is_decided_in_this_method": false}, "notes_on_the_results": {"notes": ["The plasma frequency is 0.16 eV in the ab plane and 0.02 along c, with a root mean square of 0.13.", "The resistivity times λ is 270 × 10⁻¹⁶ Ω m² in the ab plane and 4500 along c, with a harmonic mean of 394. A product of over 999 isn't given as a value, since it is only rough, and the k-mesh's noise can make it far too low.", "The mean plasma frequency is 0.13 eV for the majority spin and 0.01 eV for the minority spin, which add in squares. In these sums the two spins have 0.95 and 0.54 states per eV and atom, with root-mean-square velocities of 0.13 and 0.013 × 10⁵ m/s. With one relaxation time, the current's spin polarisation is 99%, in favour of the majority spin.", "A plasma frequency under 0.2 eV may be mostly the k-mesh's noise.", "The remaining notes are on the crystal's structure and ground state.", "The magnetic order is undecided, since the lowest states are too close to rank with confidence.", "The magnetic order is in doubt, since the runs that ranked the orders may have filled the orbitals differently.", "The ground state's Fermi level lies less than 0.1 eV above a gap of about 0.5 eV, with 2 electrons between them for every 16 atoms, and less than 0.1 eV below a gap of about 0.7 eV, with 1 hole between them for every 16 atoms."]}, "run_times": {"this_property": ["r²SCAN single point with band energies, 13 runs (16 atoms, 8×8×8 k-mesh, spin-polarised): from 72 s (bands at 150 k-points) to 5.7 min (bands at 320 k-points) on 16 vCPUs (Intel Xeon), summing to 37 min.", "BoltzTraP2, band interpolation and Boltzmann transport, 5 runs (16 atoms, 3 bands): from 2 s (57 irreducible k-points) to 35 s (2,916 irreducible k-points) on 4 vCPUs (Intel Xeon), summing to 45 s.", "Together these used 9.8 vCPU-hours."]}}